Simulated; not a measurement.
{"formula": "CrSe2", "space_group": "P-3m1", "property": "optical response and colour of a metal", "method": {"name": "r²SCAN+rVV10", "program": "dft", "known_error": "In our tests on 21 metals, its reflectance near 633 nm missed the measured one by 4 percentage points in the median, but by 19 to 28 in copper, TiN and AuAl₂, and in an earlier test by 38 in VN."}, "notes": ["The spectrum is that of independent particles, without local fields or spin–orbit coupling. The free electrons' damping isn't calculated, but taken as 0.1 eV. The transitions between bands are smeared by 0.1 eV, and their lifetimes, which would smooth peaks and dips, are left out.", "A reflectance is a flat surface's at normal incidence, and the colour is that of its mirror reflection in daylight. They and ε are means over polarisations. The film is free-standing and has that mean ε, and the sunlight is AM1.5G. The sphere is far smaller than the wavelength, and a value for a range is a mean over photon energy. The dip is the lowest clear local minimum from 390 to 750 nm, and its place is only rough.", "These are the figures of the magnetic order that is given, and can change much with that order. The plasma energy and colour can be far off if the moments are false. Local fields would change ε most for light polarised perpendicular to its layers.", "The lowest plasmon is taken as the first energy at which ε₁ rises through zero with an ε₂ under 2, or under 5 if that zero is sharp. The strongest peak of energy loss can lie far higher. Over 8 eV ε₁ often grazes zero, so the plasmon can be many eV wide, and another zero could have counted. Its energy hasn't been tested against measurement.", "The remaining notes are on the crystal's structure and ground state.", "Without a U, r²SCAN+rVV10 can turn an insulating sulfide or selenide with moments into a metal, as r²SCAN did GaV₄S₈ in our tests, though most such metals had no gap in HSE06 either.", "r²SCAN+rVV10 can give a metal moments that are too large, or that the real one lacks, and can choose the wrong order.", "r²SCAN's large moments on Cr made several metals' volumes over 5% too large in our tests."], "structure": {"cell": {"a": 3.516, "c": 5.675}, "sites": [["Cr", "1a", 0, 0, 0], ["Se", "2d", "1/3", "2/3", 0.2528]], "relaxed_in": "r²SCAN+rVV10", "starting_structure": "a calculated one from the Materials Project"}, "values": {"unscreened_plasma_energy_of_free_electrons_eV": 3.99, "least_unscreened_plasma_energy_over_polarisations_eV": 3.27, "polarisation_of_plasmon_and_onset": "across c", "lowest_plasmon_eV": 20.86, "interband_onset_eV": null, "reflectance_percent": {"450 nm": 37, "550 nm": 32, "633 nm": 28, "650 nm": 28}, "permittivity_at_633_nm": {"ε1": 4.9, "ε2": 6.5}, "dip_in_reflectance": {"wavelength_nm": 700, "reflectance_percent": 28}, "interband_ε2": {"0.5 eV": 18, "0.75 eV": 12, "1 eV": 14, "1.25 eV": 16, "1.5 eV": 7.9, "2 eV": 6.6, "3 eV": 10, "5 eV": 7.8}, "colour_CIELAB": {"L*": 63, "a*": 0, "b*": -6, "C*": 6}, "sunlight_absorbed_by_an_opaque_piece_percent": 56, "daylight_through_a_10_nm_film_percent": 46, "width_of_hyperbolic_range_eV": 0.0, "absorption_of_a_small_sphere_in_water_um2_per_um3": {"400 to 700 nm": 15, "700 to 1350 nm": 12}, "mean_interband_ε2_from_800_to_2500_nm": 13}, "ground_state": {"method": "r²SCAN+rVV10", "program": "dft", "energy_above_hull_meV_per_atom": 43, "magnetic_order": "ferromagnetic"}, "notes_on_the_results": {"notes": ["The free electrons' plasma energy is 3.99 eV (4.3 across c and 3.3 along c). The plasmon is given for light polarised across c, where the crystal conducts best. That polarisation's ε₁ first rises through zero at 1.66 eV, but with an ε₂ of 6.6 that is too damped to count as a plasmon. The lowest zero that is sharp, or has little loss, is the plasmon at 20.86 eV.", "Up to 8 eV, the mean ε₂ of the transitions between bands has local peaks of 16 at 1.2 eV and 11 at 2.9 eV. For light polarised across c, the ε₂ of the transitions between bands is already over 1 at 0.3 eV, the lowest energy that is looked at, so no onset is given. A clear window, in which it stays under 1 just above the plasmon, is looked for only where the plasmon lies under 5 eV.", "Between 0.5 and 5 eV, a small sphere of it in water absorbs with its most prominent peak at 1.58 eV, where its cross-section for each volume is 22 μm² per μm³ and ε is −2.0 + 7.4i for the polarisation that absorbs most. By 5 eV that cross-section has risen further, to 58. The sphere's plasmon needs ε₁ near −3.5 and a small ε₂.", "From 4.19 eV to 5.08 eV, ε₁ is negative for one polarisation and positive for another, and that is the widest of several such stretches. But to count as hyperbolic it has to be larger in size than ε₂ in both, and no such range is 0.05 eV wide. Within that stretch it comes nearest at 4.52 eV, where ε is −1.2 + 7.6i across c and 3.1 + 11i along c."]}, "run_times": {"this_property": ["r²SCAN+rVV10 single point with independent-particle optics (3 atoms, 3,600 k-points, 24 empty bands, spin-polarised): 2.2 min on 16 vCPUs (AMD EPYC)."]}}